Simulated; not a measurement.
{"formula": "Sc4Pt9Al24", "space_group": "P-1", "property": "relaxed structure and formation energy", "method": {"name": "r²SCAN", "program": "dft", "known_error": "On alloys and other crystals with few anions or none in our tests, it missed measured formation enthalpies by 0.05 eV per atom and volumes by 1.5% on average. Its competing phases and elements may have used any of our builds. Put on one zero, their energies agreed within 0.13 meV per atom in nine of ten, but about one magnetic run in fifty ended in another state."}, "notes": ["A learned potential took the relaxation's first steps, and DFT finished it. No distortion of lower symmetry was looked for, except any that an order of spins or orbitals brings, so the crystal may be unstable against one.", "The values with spin–orbit coupling rest on a further run, with no atom moved. All the others leave it out.", "The hull is built from a list of measured and predicted phases of these elements, in the same method. Most of those were relaxed by a learned potential and then loosely by DFT, which in a few left the potential's cell as it was.", "In our tests the cohesive energies of 22 transition metals missed by 0.4 eV per atom on average, and a compound carries its elements' errors in proportion.", "The states at the Fermi level are averaged over about 0.1 eV.", "A label such as Sc1 counts that element's sites, in the structure's order.", "The formation energy is relative to hcp Sc (ferromagnetic in r²SCAN, unlike the real metal; the moments lower that metal by about 40 meV per Sc atom), fcc Pt and fcc Al.", "Our list of phases has no other structure of this formula, so none was compared."], "values": {"formation_energy_eV_per_atom": -0.949, "energy_above_hull_meV_per_atom": 0, "cohesive_energy_eV_per_atom": 5.1, "band_gap_eV": 0.0, "states_at_fermi_level_per_eV_per_atom": 0.21, "unenhanced_sommerfeld_coefficient_mJ_per_K2_per_mol_of_atoms": 0.49, "density_g_per_cm3": 7.06, "volume_Å3_per_atom": 16.41, "magnetic_order": "none", "formation_energy_with_spin_orbit_eV_per_atom": -0.946, "band_gap_with_spin_orbit_eV": 0.0, "states_at_fermi_level_with_spin_orbit_per_eV_per_atom": 0.2, "dimensions_of_bonding": 3, "is_polar": false, "nearest_neighbours_Å": {"Pt–Al": 2.46, "Sc–Al": 2.99}, "neighbours": {"Sc1 and Sc2": "11 Al at 2.99 to 3.17 Å and 3 Pt at 3.24 to 3.28 Å", "Pt1 and Pt4": "8 Al at 2.50 to 2.62 Å", "Pt2, Pt3 and Pt5": "8 Al at 2.46 to 2.72 Å and 2 Sc at 3.24 to 3.28 Å", "Al1 and Al7": "4 Pt at 2.54 to 2.64 Å, 6 Al at 2.89 to 2.93 Å and 1 Sc at 3.16 Å", "Al2 and Al9": "3 Pt at 2.50 to 2.59 Å, 5 Al at 2.71 to 2.86 Å and 3 Sc at 2.99 to 3.17 Å", "Al3, Al8 and Al11": "3 Pt at 2.49 to 2.54 Å, 5 Al at 2.78 to 2.90 Å and 2 Sc at 2.99 to 3.01 Å", "Al4, Al10 and Al12": "2 Pt at 2.46 to 2.53 Å, 6 Al at 2.69 to 2.80 Å and 2 Sc at 3.02 to 3.06 Å", "Al5": "3 Pt (1 at 2.53 and 2 at 2.62 Å), 5 Al (2 at 2.75, 2 at 2.83 and 1 at 2.84 Å) and 2 Sc at 3.04 Å", "Al6": "4 Pt (1 at 2.55 and 3 at 2.72 Å) and 6 Al at 2.84 to 2.95 Å"}, "lowest_mixture_of_other_formulas": [{"formula": "Sc2Pt6Al15", "space_group": "Cmcm", "share_of_atoms": 0.87, "formation_energy_eV_per_atom": -0.96, "structure_is_from": "OQMD"}, {"formula": "ScAl3", "space_group": "Pm-3m", "share_of_atoms": 0.065, "formation_energy_eV_per_atom": -0.481, "structure_is_from": "the Materials Project"}, {"formula": "ScPtAl2", "space_group": "Cmcm", "share_of_atoms": 0.065, "formation_energy_eV_per_atom": -1.048, "structure_is_by_analogy": true}], "energy_above_that_mixture_meV_per_atom": -15}, "structure": {"cell": {"a": 7.417, "b": 7.42, "c": 12.964, "alpha": 79.09, "beta": 84.51, "gamma": 60.08}, "sites": [["Sc", "2i", 0.0007, 0.7326, 0.8085], ["Sc", "2i", 0.3317, 0.0625, 0.8085], ["Pt", "1a", 0, 0, 0], ["Pt", "2i", 0.0086, 0.1117, 0.6395], ["Pt", "2i", 0.3247, 0.4542, 0.6381], ["Pt", "2i", 0.3285, 0.3285, -0.0001], ["Pt", "2i", 0.3334, 0.2043, 0.3605], ["Al", "2i", -0.0005, 0.8136, 0.5603], ["Al", "2i", 0.0033, 0.3526, 0.9425], ["Al", "2i", 0.0042, 0.5582, 0.3229], ["Al", "2i", 0.127, 0.8119, 0.1839], ["Al", "2i", 0.3299, 0.6865, 0.9502], ["Al", "2i", 0.3324, 0.5211, 0.4376], ["Al", "2i", 0.3333, 0.1465, 0.5602], ["Al", "2i", 0.3346, 0.8871, 0.3232], ["Al", "2i", 0.3336, 0.9841, 0.0574], ["Al", "2i", 0.3361, 0.3943, 0.1827], ["Al", "2i", 0.3374, 0.7703, 0.6758], ["Al", "2i", 0.4542, 0.3969, 0.8168]], "relaxed_in": "r²SCAN", "before_relaxation": {"source": "a guess, made by putting other elements into another crystal's structure, and relaxing or resizing it with learned potentials", "space_group": "P-1", "cell": {"a": 7.433, "b": 7.435, "c": 12.917, "alpha": 79.01, "beta": 84.48, "gamma": 60.06}, "sites": [["Sc", "2i", 0.0013, 0.7314, 0.8098], ["Sc", "2i", 0.3325, 0.0613, 0.8097], ["Pt", "1a", 0, 0, 0], ["Pt", "2i", 0.0097, 0.1107, 0.6395], ["Pt", "2i", 0.3253, 0.4537, 0.6382], ["Pt", "2i", 0.3279, 0.3278, 0.0001], ["Pt", "2i", 0.3328, 0.2042, 0.3607], ["Al", "2i", 0.0007, 0.8129, 0.5603], ["Al", "2i", 0.0022, 0.3523, 0.9429], ["Al", "2i", 0.0038, 0.5584, 0.3236], ["Al", "2i", 0.1277, 0.811, 0.184], ["Al", "2i", 0.3311, 0.6849, 0.9511], ["Al", "2i", 0.3328, 0.521, 0.4371], ["Al", "2i", 0.3336, 0.1464, 0.5603], ["Al", "2i", 0.3337, 0.8871, 0.3239], ["Al", "2i", 0.3335, 0.9828, 0.057], ["Al", "2i", 0.3352, 0.3961, 0.1827], ["Al", "2i", 0.3384, 0.7697, 0.6754], ["Al", "2i", 0.456, 0.3959, 0.8172]]}}, "notes_on_the_results": {"notes": ["The relaxed crystal is itself among the listed phases, one built by analogy with a form of Lu₄Pt₉Al₂₄.", "No lower state came from starting with parallel or opposed spins."]}, "run_times": {"relaxation_and_ground_state": ["The learned potential PET-MAD, first guess at the structure, which DFT may not use (37 atoms): 19 s on 4 vCPUs (AMD EPYC).", "r²SCAN single point, 13 runs: from 12 s (37 atoms, 75 k-points, light settings) to 3.3 min (74 atoms, 40 k-points, spin-polarised, light settings) on 16 vCPUs, summing to 12 min.", "r²SCAN relaxation (37 atoms, 75 k-points, 4 steps): 32 s on 16 vCPUs (AMD EPYC).", "r²SCAN single point with band energies (37 atoms, 96 k-points, bands at 259 k-points): 1.9 min on 16 vCPUs (Intel Xeon).", "r²SCAN single point with density of states (37 atoms, 32 k-points, 256-point k-mesh for the density of states): 21 s on 16 vCPUs (AMD EPYC).", "r²SCAN+SOC single point with density of states (37 atoms, 32 k-points, 256-point k-mesh for the density of states): 3.7 min on 16 vCPUs (Intel Xeon).", "Together these used 5.0 vCPU-hours."]}}